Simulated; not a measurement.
{"formula": "Y4C", "space_group": "P-3m1", "property": "electron–phonon coupling and superconductivity", "method": {"name": "An attempt at harmonic phonons and their coupling to the electrons by linear response in r²SCAN, without spin–orbit coupling", "program": "dft", "known_error": "In our tests, several metals that have been made had an imaginary phonon in PBEsol, and of the 48 that didn't, three had one in r²SCAN."}, "notes": ["The run wasn't on the structure given, but on the one to which it relaxes again in r²SCAN without moments.", "The remaining notes are on the crystal's structure and ground state.", "r²SCAN can give a metal moments that are too large, or that the real one lacks, and can choose the wrong order."], "caution": "The crystal's structure or ground state is in some doubt; see the notes after the results.", "values": {"electron_phonon_coupling_lambda": null, "superconducting_temperature_K": null}, "structure": {"cell": {"a": 3.584, "c": 12.471}, "sites": [["Y", "2d", "1/3", "2/3", 0.1079], ["Y", "2d", "1/3", "2/3", 0.3863], ["C", "1a", 0, 0, 0]], "relaxed_in": "r²SCAN", "starting_structure": "a calculated one from the Alexandria database"}, "ground_state": {"method": "r²SCAN", "program": "dft", "energy_above_hull_meV_per_atom": 86, "magnetic_order": "ferromagnetic", "kind_of_order_is_decided_in_this_method": false}, "notes_on_the_results": {"notes": ["No value is given. The ground state has moments, which a run in PBEsol didn't keep, and this calculation is of the crystal without them.", "In r²SCAN it has an imaginary harmonic phonon, of 3.1i meV at Γ. The crystal may distort, or be held by its atoms' own motion, or the functional may be wrong. A mode this small can also come from too few k-points. Over the two modes of that frequency, Y has 82% of the atoms' mean square displacement and C 18%. That displacement is 100% in the plane of a and b. Of the mean square motion between Y and its nearest neighbours (C and Y), nearly all is across the bonds.", "The remaining notes are on the crystal's structure and ground state.", "The magnetic order is undecided, since the lowest states are too close to rank with confidence."]}, "run_times": {"this_property": ["r²SCAN single point, 2 runs (5 atoms): 8 s (98 k-points) and 21 s (784 k-points) on 4 vCPUs (Intel Xeon).", "r²SCAN relaxation (5 atoms, 324 k-points, 5 steps): 23 s on 4 vCPUs (Intel Xeon).", "r²SCAN DFPT electron–phonon coupling with its ground state, Boltzmann resistivity and Eliashberg equations, stopped early after an imaginary phonon (5 atoms, 432 k-points, 16-point q-mesh): 86 s on 60 vCPUs (Intel Xeon).", "Together these used 89 vCPU-minutes."]}}